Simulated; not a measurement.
{"formula": "CdZnSe2", "space_group": "R3m", "property": "surface energy and band edges", "of": {"face": "(1 0 -1 4)", "terminations": ["half a plane of CdZn, with Se at 1.41 Å beneath it as cut", "half a plane of CdZn, with Se at 1.38 Å beneath it as cut"]}, "method": {"name": "r²SCAN+rVV10 on a slab", "program": "dft"}, "notes": ["The cut leaves half of one plane on each side, and a face that ends in a whole plane can have very different values.", "The cut breaks 5.8 Cd–Se (2.60 to 2.63 Å) and 5.8 Zn–Se (2.43 to 2.50 Å) bonds per nm², for the two new faces together.", "The slab's two sides differ, so its energy and stress are their means, and any pair of numbers is in the order of the terminations.", "The slab is bare and stoichiometric. A learned potential (PET-OMat) chose its cut.", "The remaining notes are on the crystal's structure and ground state.", "The gap in r²SCAN+rVV10 is typically 20 to 30% too narrow, by our tests."], "caution": "Some of these results are doubtful; see the notes after them.", "values": {"mean_surface_energy_J_per_m2": null, "ionisation_energy_eV": null, "electron_affinity_eV": null}, "structure": {"cell": {"a": 4.135, "c": 20.51}, "sites": [["Cd", "3a", 0, 0, 0], ["Zn", "3a", 0, 0, 0.4974], ["Se", "3a", 0, 0, 0.1282], ["Se", "3a", 0, 0, 0.6161]], "relaxed_in": "r²SCAN+rVV10", "starting_structure": "a calculated one from the Materials Project", "slab": {"atoms": 56, "thickness_A": 20.6, "surface_cell": {"a": 8.27, "b": 8.34, "gamma": 90.0}}}, "ground_state": {"method": "r²SCAN+rVV10", "program": "dft", "energy_above_hull_meV_per_atom": 27, "magnetic_order": "none"}, "notes_on_the_results": {"notes": ["As cut, the slab has an electric field inside, from a polar cut or from charge that passes between its sides, and it wasn't relaxed. Another termination of this face needn't have one. Such a field tilts a slab's levels, and makes its energy depend on its thickness. So its figures are unreliable, and none is given as a value.", "The remaining notes are on the crystal's structure and ground state.", "Another structure of this formula, one built by analogy in space group I-42d, lies 23 meV per atom below the crystal."], "on_the_method": {"known_error": "None applies, since it gives no value."}}, "run_times": {"this_property": ["The learned potential PET-OMat, first guess at the structure, which DFT may not use (4 atoms): 12 s on 4 vCPUs (AMD EPYC).", "The learned potential PET-OMat, screening and relaxations of candidate slabs, 5 runs (at most 128 atoms): from 40 s to 3.3 min (both of those: 1 face) on 16 vCPUs (AMD EPYC), summing to 8.5 min.", "r²SCAN+rVV10 relaxation in a fixed cell, 2 runs (9 k-points, cell with vacuum, 4 steps): 26 s (28 atoms) and 39 s (40 atoms) on 16 vCPUs (AMD EPYC).", "r²SCAN+rVV10 single point, 10 runs (cell with vacuum): from 15 s (28 atoms, 9 k-points) to 2.0 min (40 atoms, 56 k-points) on 16 vCPUs (AMD EPYC), summing to 9.0 min.", "r²SCAN+rVV10 single point, 8 runs: from 9 s (4 atoms, 108 k-points) to 1.9 min (4 atoms, 2,072 k-points) on 4 vCPUs (AMD EPYC), summing to 5.4 min.", "r²SCAN+rVV10 single point with band energies (40 atoms, 9 k-points, bands at 20 k-points, cell with vacuum): 63 s on 16 vCPUs (AMD EPYC).", "r²SCAN+rVV10 single point with band energies, 2 runs (4 atoms, bands at 1 k-point): 6 s (64 k-points) and 9 s (196 k-points) on 4 vCPUs (AMD EPYC).", "HSE06 single point (4 atoms, 196 k-points): 8 s on 16 vCPUs (AMD EPYC).", "HSE06 single point (28 atoms, 4 k-points, cell with vacuum): 48 s on 16 vCPUs (AMD EPYC).", "Together these used 5.9 vCPU-hours.", "These runs were for 6 cuts of its faces together."]}}